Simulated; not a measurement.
{"formula": "Hf4AlC2Bi", "space_group": "P-6m2", "property": "orbital make-up of the electronic states", "method": {"name": "r²SCAN, with Löwdin's projections of the states", "program": "our DFT code", "known_error": "In our tests on 61 crystals, our DFT code and VASP agreed within 0.05 eV on a centre and 1 point on a share nine times in ten, but another choice of orbitals often changes a share by 10 to 60% of itself, and typically moves a centre by 0.1 eV, or by 0.3 for an early metal's d and 0.7 for a metal's p."}, "notes": ["Our DFT code projects the states on free atoms' orbitals, made orthogonal by Löwdin's method, and our own script averages over energy, so counts and shares are approximate.", "A shell's centre is the mean energy of the middle 80% of its filled states, over all its element's atoms, and its marks are the means around their 10% and 90% points. Its count includes its share of the bonds, so a formally empty shell has one too.", "Energies are from the Fermi level, and states are counted down to −17 eV. A shell may have gaps between its marks, so its centre is a mean and needn't be a level. Weight in a distant band can pull a mark far out, and the centre too.", "Densities of states are of both spins, and are converged to about 5%, except beside narrow peaks and in dips. Those at the Fermi level are averaged over about 0.1 eV, so beside a steep edge they take in its tail.", "The rest of the states lies in shells that aren't named, such as most elements' outer s, or in no orbital, as between the atoms. Most metals' empty p shells aren't projected on, so their neighbours' counts and shares take in part of that weight.", "These states are calculated without spin–orbit coupling, which would split Bi 6p and Hf 5d."], "structure": {"cell": {"a": 3.342, "c": 14.312}, "sites": [["Hf", "2g", 0, 0, 0.3305], ["Hf", "2h", "1/3", "2/3", 0.1607], ["Al", "1a", 0, 0, 0], ["C", "2i", "2/3", "1/3", 0.2475], ["Bi", "1d", "1/3", "2/3", 0.5]], "relaxed_in": "r²SCAN", "starting_structure": "a calculated one from the Open Quantum Materials Database"}, "values": {"filled_shells": {"Hf 5d": {"electrons_per_atom": 3.0, "centre_eV": -3.1, "lower_mark_eV": null, "upper_mark_eV": -0.7}, "Al 3p": {"electrons_per_atom": 2.2, "centre_eV": -2.33, "lower_mark_eV": -6.0, "upper_mark_eV": -0.9}, "C 2p": {"electrons_per_atom": 3.3, "centre_eV": -3.88, "lower_mark_eV": -5.6, "upper_mark_eV": -2.8}, "Bi 6s": {"electrons_per_atom": 1.7, "centre_eV": -11.98, "lower_mark_eV": -14.0, "upper_mark_eV": -7.1}, "Bi 6p": {"electrons_per_atom": 3.4, "centre_eV": -4.04, "lower_mark_eV": null, "upper_mark_eV": -1.2}}, "states_at_the_fermi_level_per_eV_per_atom": 0.26, "mean_states_per_eV_per_atom_in_ranges_from_the_fermi_level": {"−1.5 to 0 eV": 0.4, "−0.3 to 0 eV": 0.28, "0 to 0.3 eV": 0.38, "0 to 1.5 eV": 0.46}, "shares_at_the_fermi_level_percent": {"Hf 5d": 67, "Bi 6p": 17, "Al 3p": 6, "C 2p": 4, "Bi 6s": 1, "the rest": 6}, "states_at_the_fermi_level_per_eV_per_atom_of_its_element": {"Hf 5d": 0.35, "Al 3p": 0.12, "C 2p": 0.04, "Bi 6s": 0.019, "Bi 6p": 0.36}}, "ground_state": {"method": "r²SCAN", "program": "our DFT code", "energy_above_hull_meV_per_atom": 50, "magnetic_order": "none"}, "notes_on_the_results": {"notes": ["Part of Hf 5d lies far down, among the s bands, which pull its lower mark down to −8.6 eV, so that isn't given as a value.", "Part of Bi 6p lies far down, among the s bands, which pull its lower mark down to −7.5 eV, so that isn't given as a value.", "Within 1.5 eV of the Fermi level the density of states, per eV and atom and averaged over about 0.1 eV, is highest (0.64) at −1.15 eV. It stays above half of that from −2.08 to −0.88 eV, which reaches beyond those 1.5 eV. Within 1.5 eV of the Fermi level it is lowest (0.24) at −0.05 eV."]}, "run_times": {"this_property": ["Our DFT code, r²SCAN single point with density of states (8 atoms, 432 k-points, 2,645-point k-mesh for the density of states): 78 s on 4 vCPUs (AMD EPYC)."]}}